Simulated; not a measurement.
{"formula": "Li4Fe2WTeO12", "space_group": "P1", "property": "altermagnetism and spin splitting", "method": {"name": "r²SCAN+U (U = 2.5 eV on Fe and 3 eV on W)", "program": "dft", "known_error": "Its classing of a given order agreed with a second analysis for all 137 antiferromagnets in our tests, so it is as sure as the calculated order and structure."}, "notes": ["The values leave out spin–orbit coupling.", "The remaining notes are on the crystal's structure and ground state.", "In our tests on oxides, the gap in r²SCAN with a U missed measured ones by 0.5 eV on average, and was about as often too wide as too narrow.", "r²SCAN+U can choose the wrong magnetic order, or give one to a crystal that really has none."], "values": {"is_altermagnet": false, "largest_spin_moment_within_a_sphere_μB": 3.36}, "structure": {"cell": {"a": 5.108, "b": 5.298, "c": 7.233, "alpha": 84.86, "beta": 90.69, "gamma": 92.16}, "sites": [["Li", "1a", 0, 0, 0], ["Li", "1a", -0.0015, 0.005, 0.5012], ["Li", "1a", 0.4972, 0.5087, -0.0009], ["Li", "1a", 0.5092, 0.5044, 0.501], ["Fe", "1a", 0.0078, 0.5768, 0.7825], ["Fe", "1a", 0.5129, 0.067, 0.2917], ["W", "1a", 0.0058, 0.5734, 0.2807], ["Te", "1a", 0.5053, 0.0812, 0.7922], ["O", "1a", 0.1246, 0.5989, 0.04], ["O", "1a", 0.1818, 0.9082, 0.735], ["O", "1a", 0.1903, 0.2976, 0.3671], ["O", "1a", 0.3244, 0.781, 0.3587], ["O", "1a", 0.3408, 0.3987, 0.7395], ["O", "1a", 0.3776, 0.1048, 0.0476], ["O", "1a", 0.6355, 0.1071, 0.5425], ["O", "1a", 0.6913, 0.4012, 0.238], ["O", "1a", 0.6913, 0.7937, 0.874], ["O", "1a", 0.8141, 0.2842, 0.8661], ["O", "1a", 0.8419, 0.8958, 0.248], ["O", "1a", 0.8876, 0.6051, 0.5482]], "relaxed_in": "r²SCAN+U (U = 2.5 eV on Fe and 3 eV on W)", "starting_structure": "a calculated one from the Alexandria database"}, "ground_state": {"method": "r²SCAN+U", "program": "dft", "energy_above_hull_meV_per_atom": 105, "magnetic_order": "antiferromagnetic"}, "notes_on_the_results": {"notes": ["In the calculated order, spins are parallel out to 4.91 Å, and opposed in all of the Fe1–Fe2 pairs at 4.94 Å and in none at 5.02 Å. An element's sites are numbered as they come in the structure. The real crystal's pattern can be another.", "It isn't an altermagnet, since a translation takes one spin's atoms to the other's, which makes the two spins' bands the same at every k-point. None of the orders that were searched is one."]}}